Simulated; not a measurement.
{"formula": "K3NiO2", "space_group": "P4_12_12", "property": "magnetic ordering temperature, exchange couplings and magnons", "method": {"name": "r²SCAN fit to collinear orders' energies, with a classical Monte Carlo", "program": "The DFT code and UppASD 6.0.2", "known_error": "On insulators in our tests, it came within a quarter of the measured ordering temperature for 8 of 17, and was mostly too high."}, "notes": ["These values belong to the calculated collinear order, which may well not be the real one, and another order would have others.", "The couplings are from the energies of collinear orders, with the relaxed crystal held. 13 runs were made, in cells of up to 48 atoms. The k-meshes have 24 to 75 points.", "The model leaves out anisotropy, which can hold a collinear order against a small gain.", "The Curie–Weiss temperature is much rougher than an ordering temperature, and can have the wrong sign where couplings compete.", "A coupling's neighbours are the number of such pairs that an atom of its first site has, on average.", "With the same couplings, quantum spins S would have mean-field and Curie–Weiss temperatures (S + 1)/S times as large as these classical ones.", "For Cr, Mn, Fe and Ni, r²SCAN's couplings are about 1.2 to 2.2 times too strong (judging by Alaei et al., arXiv:2504.15764). Classical spins order too low, which partly hides that in the temperature.", "The remaining notes are on the crystal's structure and ground state.", "r²SCAN can choose the wrong magnetic order, or give one to a crystal that really has none."], "caution": "The crystal's structure or ground state is in some doubt; see the notes after the results.", "structure": {"cell": {"a": 6.022, "c": 13.744}, "sites": [["K", "4a", 0.0568, 0.0568, 0], ["K", "8b", 0.0232, 0.4771, 0.6247], ["Ni", "4a", 0.5041, 0.5041, 0], ["O", "8b", 0.1987, 0.2116, 0.2382]], "relaxed_in": "r²SCAN", "starting_structure": "a measured one from the Crystallography Open Database"}, "values": {"curie_temperature_K": null, "mean_field_temperature_K": null, "curie_weiss_temperature_K": 2.8, "model_keeps_the_order": false, "magnon_bandwidth_meV": null, "mean_spins_with_what_they_induce_μB": {"Ni": 1.0}, "chief_couplings": [{"pair": "Ni–Ni", "distance_Å": 5.44, "neighbours": 4, "J_meV": 0.03}, {"pair": "Ni–Ni", "distance_Å": 5.5, "neighbours": 4, "J_meV": 0.25}, {"pair": "Ni–Ni", "distance_Å": 6.02, "neighbours": 4, "J_meV": -0.06}, {"pair": "Ni–Ni", "distance_Å": 6.87, "neighbours": 2, "J_meV": -0.02}, {"pair": "Ni–Ni", "distance_Å": 8.52, "neighbours": 2, "J_meV": -0.05}, {"pair": "Ni–Ni", "distance_Å": 9.11, "neighbours": 4, "J_meV": 0.0}]}, "ground_state": {"method": "r²SCAN", "program": "dft", "energy_above_hull_meV_per_atom": 0, "magnetic_order": "ferromagnetic", "kind_of_order_is_decided_in_this_method": false}, "notes_on_the_results": {"notes": ["They are fitted to E = −Σ J e·e over pairs of unit vectors, so a positive J favours parallel spins. There are 6 couplings, out to 9.1 Å, which take in those of longer bonds. The fit has no separate term for one bond within that reach, at 8.52 Å, so its coupling is either missing or taken in by others. The fit misses the energies by 0.00 meV per spin, where those energies span 1.1 meV per spin.", "All of one atom's couplings add up to: Ni +0.73 meV.", "Cooled in UppASD, the model ends in a spiral with a period of about 30 Å, 0.01 meV per spin below this order. That gain is 1.7% of the cooled state's energy. In that state the Ni–Ni pairs at 5.50 Å that are parallel in this order have a mean cosine of +0.90, and the Ni–Ni pairs at 6.02 Å that are parallel in this order have a mean cosine of +0.66.", "In a classical Monte Carlo (UppASD) the cooled state orders at 0.95 K, against 2.9 K in mean field. Since that state isn't the collinear order that was calculated, neither of its temperatures is given as a value.", "The remaining notes are on the crystal's structure and ground state.", "The magnetic order is undecided, since the lowest states are too close to rank with confidence.", "The gap depends on the order: in r²SCAN and on the same k-points, another state, with opposed spins and no net moment, has a gap that is 0.08 eV wider.", "Without a U, the gap in r²SCAN of a compound with moments on an open d shell can be several times too narrow."]}, "run_times": {"this_property": ["r²SCAN single point, 13 runs (spin-polarised): from 19 s (24 atoms, 75 k-points) to 76 s (48 atoms, 32 k-points) on 16 vCPUs (AMD EPYC), summing to 9.7 min.", "UppASD, classical Heisenberg Monte Carlo temperature scan with the model's ground state (4 spins and 40 couplings per cell, supercells of some thousands of spins): 32 s on 16 vCPUs (AMD EPYC).", "Together these used 2.7 vCPU-hours."]}}